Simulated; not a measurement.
{"formula": "GeTe", "space_group": "R3m", "property": "barrier to an ion's migration", "of": {"ion": "Ge", "charge": 2, "mechanism": "vacancy", "path": "the easiest"}, "method": {"name": "r²SCAN+rVV10 in a supercell, on paths from nudged elastic bands in the learned potential PET-OMat", "program": "The DFT code, with UPET 0.3.1 and ASE 3.30 for the paths", "known_error": "For doubly charged ions in crystals without moments we have compared only four barriers with measurements, which plain r²SCAN missed by 0.1 to 0.3 eV, three of them too low."}, "notes": ["The barrier is the least energy, above the lowest form of one isolated vacancy, at which the hops that were found join into an endless path. The energy to make the vacancy, its binding to other defects, and zero-point motion are left out.", "The potential's own values and the size corrections come from structures that the learned potential PET-OMat relaxed and DFT didn't. The potential was trained on PBE, and has no notion of charge.", "Each energy has its own size correction, for the strain between the defect and its periodic copies, which the potential finds in a cell of 250 atoms. By a sum over point charges, the charge's interaction with its copies makes the barrier too high by about 0.6 eV divided by the static permittivity, which wasn't calculated.", "Within one search, any second potential only recalculates the energies, with no atom moved, and its figures aren't given here.", "The search follows a limited number of forms and hops, and can miss a lower path.", "Fixed settings of the search for hops, unless a run says otherwise: BFGS relaxes the defect's forms to 0.015 eV/Å or for 150 steps, whichever comes first. A band starts with 5 to 9 images between its ends, and has springs of 1 eV/Å² and the improved tangent. FIRE moves it to 0.3 eV/Å or for 25 steps, and then, with its top image climbing and looser limits for the others, to 0.04 eV/Å or for 80 steps. A band that passes a resting place is split there. A top image that hasn't settled is then moved on its own, by BFGS. A hop is given up if its ends relax to other places, if over 0.12 eV/Å is left on its top image, or if an atom jumps over 2.2 Å between images. In a larger cell BFGS relaxes each form and saddle to 0.01 eV/Å or for 110 steps, with a saddle kept from moving along its band. Any band still running 120 minutes into the search is stopped, and so is any relaxation at 180 minutes.", "Fixed settings of DFT's correction of a hop: it takes up to 10 quasi-Newton steps, which start from the potential's force constants and move no atom over 0.2 Å. They end once the next is predicted to change the energy by under 0.02 eV, or 0.06 after the last that is allowed, and that change is added. A saddle whose first forces reach 0.15 eV/Å (rms) is also tested by a step off it.", "The values leave out spin–orbit coupling.", "The remaining notes are on the crystal's structure and ground state.", "A real form can lie above another if it is made at high pressure or temperature. DFT can also misrank two forms, as r²SCAN puts rutile above anatase, and hcp Co above bcc.", "Without spin–orbit coupling, a narrow gap in r²SCAN+rVV10 of a compound of Sb, Te, Hg or Tl can be too wide as well as too narrow."], "caution": "The crystal's structure or ground state is in some doubt; see the notes after the results.", "values": {"barrier_eV": 1.37, "path_crosses_the_crystal": "in the ab plane", "hops_calculated_in_DFT": [{"between": "two Ge sites", "length_Å": 4.17, "direction": "along a", "saddle_above_the_lowest_form_eV": 1.37}, {"between": "two Ge sites", "length_Å": 4.33, "direction": "along ⟨−1 1 1⟩", "saddle_above_the_lowest_form_eV": 1.52}], "neighbours_of_the_moving_ion": {"at_the_limiting_saddle": "3 Te at 2.67 to 2.94 Å, 1 more Te at 3.14 Å and 2 Ge at 3.30 to 3.52 Å", "nearest_other_atom_there": "Te at 3.96 Å", "nearest_Te_there_had_they_not_moved": "2.25 to 2.62 Å", "nearest_Te_when_it_is_on_its_lattice_site": "6 at 2.81 to 3.23 Å"}, "size_correction_in_the_barrier_eV": 0.04, "by_the_learned_potential_alone": {"barrier_eV": 1.21, "energies_along_the_limiting_hop_without_size_correction_eV": [0.0, 0.01, 0.21, 0.77, 1.17, 1.04, 1.17, 0.77, 0.2, 0.01, 0.0], "limiting_hop_bows_by_Å": 0.9}}, "structure": {"cell": {"a": 4.172, "c": 10.811}, "sites": [["Ge", "3a", 0, 0, 0], ["Te", "3a", 0, 0, 0.4677]], "relaxed_in": "r²SCAN+rVV10", "starting_structure": "a calculated one from the Materials Project"}, "ground_state": {"method": "r²SCAN+rVV10", "program": "dft", "energy_above_hull_meV_per_atom": 24, "magnetic_order": "none"}, "notes_on_the_results": {"notes": ["The supercell has 50 atoms and repeats every 10.8 Å, with the crystal's lattice held. The vacancy is made by removing Ge²⁺, against a uniform background charge, so no polaron goes with it. Ge has covalent bonds here, so a real vacancy may take a lower charge. PET-MAD was tried first, but didn't reach the saddle of a hop that might decide the barrier.", "In the potential, and before any correction for the cell's size, the limiting hop has a resting place on the way, 0.14 eV below the saddle.", "On the potential's vacancy and saddle, r²SCAN+rVV10 found forces of 0.29 eV/Å (rms). Relaxing them in r²SCAN+rVV10 moved atoms by up to 0.11 Å. That took 2 steps for the vacancy and 2 steps for the saddle.", "Joining hops into one network in all three directions takes 1.52 eV, by a calculation that rests partly on structures which only the potential relaxed.", "The remaining notes are on the crystal's structure and ground state.", "The crystal lies 24 meV per atom above another structure of this formula, one from Alexandria in space group R-3m, whose strongest bonds, judged by their lengths, form layers."]}, "run_times": {"this_property": ["The learned potential PET-MAD, relaxations and nudged elastic bands for a vacancy's hops (49 atoms, at least 1 path, minima and saddles relaxed again with 249 atoms): 3.7 min on 16 vCPUs (AMD EPYC).", "The learned potential PET-OMat, relaxations and nudged elastic bands for a vacancy's hops (49 atoms, at least 3 paths, minima and saddles relaxed again with 249 atoms): 3.5 min on 16 vCPUs (AMD EPYC).", "The learned potential PET-OMat, finite-difference Hessian to precondition DFT's steps, 3 runs (49 atoms): 25 to 27 s each on 4 vCPUs (AMD EPYC), summing to 78 s.", "r²SCAN+rVV10 single point, 7 runs (49 atoms, 4 k-points, charged cell): 2.7 to 3.8 min each on 4 vCPUs, summing to 22 min.", "r²SCAN+rVV10 single point, 5 runs (49 atoms, 4 k-points, charged cell): 42 s to 2.2 min each on 16 vCPUs, summing to 6.4 min.", "Together these used 5.2 vCPU-hours."]}}